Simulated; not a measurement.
{"formula": "MgGeP2", "space_group": "I-42d", "property": "relaxed structure and formation energy", "method": {"name": "r²SCAN", "program": "dft", "known_error": "On compounds other than oxides and halides in our tests, it missed measured formation enthalpies by 0.06 eV per atom and volumes by 1.6% on average. Its competing phases and elements may have used one too. Put on one zero, their energies agreed within 0.13 meV per atom in nine of ten, but about one magnetic run in fifty ended in another state."}, "notes": ["A learned potential took the relaxation's first steps, and DFT finished it. No distortion of lower symmetry was looked for, except any that an order of spins or orbitals brings, so the crystal may be unstable against one.", "The hull is built from a list of measured and predicted phases of these elements, in the same method. Most of those were relaxed by a learned potential and then loosely by DFT, which in a few left the potential's cell as it was.", "The formation energy is relative to hcp Mg, diamond Ge and black P (measured enthalpies usually start from red P or else from white P, which lies higher).", "The gap in r²SCAN is typically 20 to 30% too narrow, by our tests."], "values": {"formation_energy_eV_per_atom": -0.402, "energy_above_hull_meV_per_atom": 4, "cohesive_energy_eV_per_atom": 3.49, "band_gap_eV": 1.73, "gap_is_direct": true, "least_direct_gap_eV": 1.73, "density_g_per_cm3": 2.99, "volume_Å3_per_atom": 22.05, "magnetic_order": "none", "dimensions_of_bonding": 3, "is_polar": false, "nearest_neighbours_Å": {"Ge–P": 2.33, "Mg–P": 2.54}, "neighbours": {"Mg": "4 P at 2.54 Å [MgP₄ tetrahedron, angles 106 to 117°]", "Ge": "4 P at 2.33 Å [GeP₄ tetrahedron]", "P": "2 Ge at 2.33 Å and 2 Mg at 2.54 Å"}, "shortest_distances_of_other_pairs_Å": {"Mg–Mg": 3.92, "Mg–Ge": 3.92, "Ge–Ge": 3.92}, "lowest_mixture_of_other_formulas": [{"formula": "MgP4", "space_group": "P2_1/c", "share_of_atoms": 0.5, "formation_energy_eV_per_atom": -0.399, "structure_is_from": "the Materials Project"}, {"formula": "Mg3P2", "space_group": "Ia-3", "share_of_atoms": 0.25, "formation_energy_eV_per_atom": -0.824, "structure_is_from": "the Materials Project"}, {"formula": "Ge", "share_of_atoms": 0.25}], "energy_above_that_mixture_meV_per_atom": 4}, "measured": ["Measured on MgGeP2 (sphalerite, F-43m): band gap 2.0 eV.", "Measured on MgGeP2 (sphalerite, F-43m): density 2.92 g/cm³ (298 K, X-ray)."], "structure": {"cell": {"a": 5.765, "c": 10.616}, "sites": [["Mg", "4a", 0, 0, 0], ["Ge", "4b", 0, 0, 0.5], ["P", "8d", 0.2804, 0.25, 0.125]], "relaxed_in": "r²SCAN", "before_relaxation": {"source": "a calculated one from the Materials Project", "space_group": "I-42d", "cell": {"a": 5.759, "c": 10.624}, "sites": [["Mg", "4a", 0, 0, 0], ["Ge", "4b", 0, 0, 0.5], ["P", "8d", 0.2804, 0.25, 0.125]]}}, "notes_on_the_results": {"notes": ["Through its 4 P, Mg shares corners with 4 Mg (Mg–P–Mg 101°) and 8 Ge. Through its 4 P, Ge shares corners with 8 Mg and 4 Ge (Ge–P–Ge 114°).", "Learned potentials relaxed some other structures of this formula and put them higher, and DFT didn't calculate them. The nearest is in space group P-4m2, and is estimated to lie about 65 meV per atom higher.", "The relaxed crystal is itself among the listed phases, one from the Materials Project, and the Materials Project or the COD lists a sample in its space group.", "No moments survive from a start with parallel spins.", "The band gap is direct, at Γ."]}, "run_times": {"relaxation_and_ground_state": ["r²SCAN single point, 2 runs (8 atoms): 9 s (245 k-points) and 12 s (75 k-points, spin-polarised) on 4 vCPUs (Intel Xeon).", "r²SCAN relaxation (8 atoms, 75 k-points, 5 steps): 14 s on 4 vCPUs (Intel Xeon Platinum 8488C).", "r²SCAN single point with band energies, 2 runs (8 atoms, 75 k-points): 5 s (bands at 11 k-points) and 17 s (bands at 38 k-points) on 4 vCPUs.", "Together these used 3.8 vCPU-minutes."]}}